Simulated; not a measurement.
{"formula": "Y2PtZn3", "space_group": "Pmm2", "property": "orbital make-up of the electronic states", "method": {"name": "r²SCAN, with Löwdin's projections of the states", "program": "our DFT code", "known_error": "In our tests on 61 crystals, our DFT code and VASP agreed within 0.05 eV on a centre and 1 point on a share nine times in ten, but another choice of orbitals often changes a share by 10 to 60% of itself, and typically moves a centre by 0.1 eV, or by 0.3 for an early metal's d and 0.7 for a metal's p."}, "notes": ["Our DFT code projects the states on free atoms' orbitals, made orthogonal by Löwdin's method, and our own script averages over energy, so counts and shares are approximate.", "A shell's centre is the mean energy of the middle 80% of its filled states, over all its element's atoms, and its marks are the means around their 10% and 90% points. Its count includes its share of the bonds, so a formally empty shell has one too.", "In our tests against measurement (in arXiv:1505.05245 and arXiv:2007.11150), r²SCAN put the d states of Zn and Cd 1.6 to 3.2 eV too high.", "Energies are from the Fermi level, and states are counted down to −12 eV, or −17 for Y 4d and Zn 3d. A shell may have gaps between its marks, so its centre is a mean and needn't be a level. Weight in a distant band can pull a mark far out, and the centre too.", "Densities of states are of both spins, and are converged to about 5%, except beside narrow peaks and in dips. Those at the Fermi level are averaged over about 0.1 eV, so beside a steep edge they take in its tail.", "The d shell of Y is wide enough to take in part of the neighbours' states, so its weight in the filled states and at the Fermi level can be too high.", "These states are calculated without spin–orbit coupling, which would split Pt 5d."], "caution": "Some of these results are doubtful; see the notes after them.", "structure": {"cell": {"a": 3.6, "b": 4.385, "c": 7.596}, "sites": [["Y", "1a", 0, 0, 0], ["Y", "1b", 0, 0.5, 0.4652], ["Pt", "1c", 0.5, 0, 0.3171], ["Zn", "1c", 0.5, 0, 0.657], ["Zn", "1d", 0.5, 0.5, 0.1393], ["Zn", "1d", 0.5, 0.5, 0.8111]], "relaxed_in": "r²SCAN", "starting_structure": "a calculated one from the Alexandria database"}, "values": {"filled_shells": {"Y 4d": {"electrons_per_atom": 2.4, "centre_eV": -2.29, "lower_mark_eV": -5.7, "upper_mark_eV": -0.3}, "Pt 5d": {"electrons_per_atom": 9.1, "centre_eV": -3.41, "lower_mark_eV": -4.6, "upper_mark_eV": -2.3}, "Zn 3d": {"electrons_per_atom": 9.9, "centre_eV": -7.34, "lower_mark_eV": -7.7, "upper_mark_eV": -6.9}}, "states_at_the_fermi_level_per_eV_per_atom": 0.55, "mean_states_per_eV_per_atom_in_ranges_from_the_fermi_level": {"−1.5 to 0 eV": 0.5, "−0.3 to 0 eV": 0.58, "0 to 0.3 eV": 0.6, "0 to 1.5 eV": 0.55}, "shares_at_the_fermi_level_percent": {"Y 4d": 54, "Pt 5d": 5, "Zn 3d": 1, "the rest": 40}, "states_at_the_fermi_level_per_eV_per_atom_of_its_element": {"Y 4d": 0.9, "Pt 5d": 0.15, "Zn 3d": 0.009}}, "ground_state": {"method": "r²SCAN", "program": "our DFT code", "energy_above_hull_meV_per_atom": 36, "magnetic_order": "none"}, "notes_on_the_results": {"notes": ["Within 1.5 eV of the Fermi level the density of states, per eV and atom and averaged over about 0.1 eV, is highest (0.66) at +0.40 eV. Within 1.5 eV of the Fermi level it is lowest (0.26) at −1.40 eV.", "The rest of the states lies in shells that aren't named, such as most elements' outer s, or in no orbital, as between the atoms. At the Fermi level it is so large that the named shells are a poor description. Most metals' empty p shells aren't projected on, so their neighbours' counts and shares take in part of that weight."]}, "run_times": {"this_property": ["Our DFT code, r²SCAN single point with density of states (6 atoms, 400 k-points, 2,430-point k-mesh for the density of states): 19 s on 16 vCPUs (AMD EPYC)."]}}